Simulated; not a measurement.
{"formula": "C19H16ClNO", "space_group": "P-1", "property": "band gap", "method": {"name": "HSE06, without phonons or spin–orbit coupling, but for the values that name the coupling", "program": "dft", "known_error": ""}, "notes": ["Coordinates of k are in the reciprocal axes of the conventional cell."], "structure": {"cell": {"a": 7.753, "b": 8.457, "c": 11.584, "alpha": 75.48, "beta": 80.02, "gamma": 83.1}, "sites": [["C", "2i", 0.0187, 0.3346, 0.1328], ["C", "2i", 0.0421, 0.748, 0.9394], ["C", "2i", 0.0619, 0.2157, 0.9588], ["C", "2i", 0.0718, 0.0473, 0.6454], ["C", "2i", 0.1506, 0.2023, 0.6431], ["C", "2i", 0.1898, 0.3852, 0.1022], ["C", "2i", 0.217, 0.4323, 0.2856], ["C", "2i", 0.231, 0.2682, 0.9286], ["C", "2i", 0.2451, 0.4374, 0.4902], ["C", "2i", 0.2613, 0.5198, 0.3677], ["C", "2i", 0.2786, 0.5134, 0.5787], ["C", "2i", 0.2945, 0.3542, -0.0025], ["C", "2i", 0.3112, 0.6851, 0.3334], ["C", "2i", 0.323, 0.7813, 0.2137], ["C", "2i", 0.3283, 0.6703, 0.5455], ["C", "2i", 0.3433, 0.7608, 0.4243], ["C", "2i", 0.3622, 0.9423, 0.1858], ["C", "2i", 0.3833, 0.9262, 0.3925], ["C", "2i", 0.3922, 1.0164, 0.2756], ["H", "2i", 0.0113, 0.1492, 0.905], ["H", "2i", 0.0305, 0.9266, 0.4119], ["H", "2i", 0.0126, -0.0075, 0.737], ["H", "2i", 0.0671, 0.6362, 0.7898], ["H", "2i", 0.0549, 0.2852, 0.685], ["H", "2i", 0.1459, 0.3234, 0.3294], ["H", "2i", 0.171, 0.9581, 0.6148], ["H", "2i", 0.2667, 0.1764, 0.6887], ["H", "2i", 0.2705, 0.4464, 0.6719], ["H", "2i", 0.316, 0.2394, 0.8507], ["H", "2i", 0.3008, 0.7261, 0.1436], ["H", "2i", 0.3583, 0.7267, 0.6135], ["H", "2i", 0.3678, 1.0131, 0.0934], ["H", "2i", 0.4258, 0.3959, 0.9724], ["H", "2i", 0.4007, 0.9828, 0.4634], ["H", "2i", 0.4197, 0.1441, 0.2529], ["O", "2i", 0.2019, 0.2814, 0.5183], ["N", "2i", 0.2566, 0.4719, 0.1698], ["Cl", "2i", 0.2558, 0.8081, 0.9001]], "relaxed_in": "r²SCAN+rVV10", "starting_structure": "a measured one from the Crystallography Open Database"}, "values": {"band_gap_eV": 2.7, "gap_type": "indirect", "valence_top_at": "zone-boundary point k = (0.5, 0, 0)", "conduction_bottom_at": "zone-boundary point k = (0, 0, 0.5)", "least_direct_gap_eV": 2.83, "least_direct_gap_at": "zone-boundary point k = (0, 0, 0.5)", "band_gap_with_spin_orbit_eV": 2.7}, "ground_state": {"method": "r²SCAN+rVV10", "program": "dft", "energy_above_hull_meV_per_atom": 224, "band_gap_eV": 2.07, "magnetic_order": "none"}, "notes_on_the_results": {"notes": ["Spin–orbit coupling doesn't change the gap in r²SCAN on this structure, and so is taken not to change HSE06's.", "The remaining notes are on the crystal's structure and ground state.", "Its volume ends 8% smaller than in the measured structure from which it began. The calculation leaves out thermal and zero-point expansion."]}, "run_times": {"this_property": ["HSE06 single point with band energies (76 atoms, 12 k-points, bands at 4 k-points): 41 s on 32 vCPUs (Intel Xeon).", "r²SCAN single point, 2 runs (76 atoms): 8 s (18 k-points) and 21 s (72 k-points) on 16 vCPUs (AMD EPYC).", "r²SCAN single point with band energies, 2 runs (76 atoms, 18 k-points): 21 s (bands at 45 k-points) and 59 s (bands at 96 k-points) on 16 vCPUs (Intel Xeon).", "r²SCAN+SOC single point with band energies (76 atoms, 18 k-points, with a search for the band edges over many further k-points): 57 s on 16 vCPUs (Intel Xeon).", "Together these used 66 vCPU-minutes.", "Of these, the runs added for a study of the band edges with spin–orbit coupling (methods run: r²SCAN, r²SCAN+SOC) used 44 vCPU-minutes.", "A calculation may also rest on runs that weren't added for it."]}}